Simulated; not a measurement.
{"series": "Selective deposition: a molecule's loss from a layer of PhNMe₂ [N,N-dimethylaniline] on each surface, by H₂ [hydrogen]", "what_changes": "the surface", "about": "These values are gathered from the members' own records, and the series may have further members that aren't given here. A pair of members is compared in the methods that have both. The methods disagree on it if two put it in opposite orders, each by more than any stated margin, and it's otherwise too close to tell if one is within that margin. Signs are counted likewise. A percentage is null where the mean size is within the margin. Agreement between methods doesn't show that they're right.", "quantities": [{"quantity": "the energy of the fastest reaction's top, from the reactants, in eV", "methods_and_checks": ["Each member is the first loss from one small, full layer, of a molecule from its better-held half (or of the nearest pairs, for a disulfide). A molecule's going back as it came is left out of the losses by heat. Which sorts were searched depends on what lies near those molecules, such as a proton of the face's, so a difference between members may be their packings' doing. A lower path, or another reaction altogether, may exist. Plane-wave PAW DFT on slabs in the DFT code. Learned potentials proposed the structures, r²SCAN+rVV10 converged them, and any other method is a single point on those. Energies have no zero-point terms. The fastest of the searched reactions is taken for each member, by transition-state theory at 250 °C and 10 Pa, so its sort can change along the series. No rate can exceed the gas's collisions with a site. A star marks what is bound to the surface, and an amorphous face is one small patch, whose sites may not be typical. A product can fall back until its by-product leaves, or until a further step uses it up, which is assumed to take a second. An H atom that splits off an arriving molecule on a metal is assumed not to return. This method's transition states missed our check against measurements: r²SCAN+rVV10 put 18 of 19, mostly of small molecules on silicon and metals, lower against the gas than experiments do, and was off by 0.38 eV on average (76% of their mean size, or 3.7 decades in a rate at 250 °C), and rev-vdW-DF2 by 0.30 eV (59%). A second check judged r²SCAN+rVV10's mean errors by pass marks that we fixed beforehand. Its measurements are mostly of small molecules, and its desorptions mostly of weakly bound ones, near 200 K. The 55 free-energy barriers to desorption from metals were 22% off, mostly too high, which passes, but is no better than guessing one value for all (rev-vdW-DF2 was 30% off, mostly too low, and misses). Without Au and Ag r²SCAN+rVV10's error is 32%, which would miss. The 31 on bare oxides and graphite were 18% off, which passes (rev-vdW-DF2 was 29% off, and misses). The 20 prefactors of desorption were 1.5 decades off, mostly too high, which only just passes, but is no better than guessing one value for all. The 16 free-energy barriers to a first reaction on metals were 26% off, mostly too low, which misses (rev-vdW-DF2 was 26% off, mostly too low, and misses). The 14 free-energy barriers to a layer's decomposition on metals were 51% off, mostly too high, which misses, and is no better than guessing one value for all (rev-vdW-DF2 was 50% off, and misses). The worst was four times too high, in a perfect layer that left its fragments no free site, and 3 more layers gave no value. The 10 chances that a precursor reacts at a collision were 4.2 decades off, too high in 8, which misses, and is no better than guessing one value for all (rev-vdW-DF2 was 4.0 decades off, too high in 8, and misses). About half of those references are our estimates from the dose that saturates a face, whereas the calculation is for its best site. The 12 chances that H₂ or CH₄ reacts at a collision with a metal were 1.6 decades off, too high in 12, which passes (rev-vdW-DF2 was 1.0 decades off, too high in 10, and passes). The 43 full layers' densities were 27% off, which misses. On metals the outcome was right for 42 of 43 molecules that react on heating, and 18 of 27 that leave whole, which misses. Another 5 of its slowest cases hadn't ended. No rate was checked for a precursor of Mo, Ru or Hf, on a native oxide, or for any precursor on a layer. These are calculated steps on ideal slabs, and no forecast of whether or where a film grows, even where the methods agree. A rule that we built on such steps called 22 of 50 published cases of selective deposition rightly (44%), where always saying “no selectivity” gets 25."], "members": [{"member": "bare Mo(110)", "note": "C₈H₁₀N* + H₂ → PhNMe₂ + H*. In r²SCAN+rVV10 its products lie 1.83 eV above that top, which can matter more to its rate. Its cell is the wider one. The layer is crowded, in that its weakest molecule gains 0.8 eV less than a lone one in r²SCAN+rVV10. Any one molecule's loss can relieve that, so a fast loss may only thin the layer.", "r²SCAN+rVV10": 0.43, "rev-vdW-DF2": 0.51, "optB88-vdW": 0.59}, {"member": "bare Ru(0001)", "note": "C₈H₁₀N* + H₂ → PhNMe₂ + H*. Its saddle is very loose, or another motion's. In r²SCAN+rVV10 its products lie 1.32 eV above that top, which can matter more to its rate. Its cell is the wider one. The layer is crowded, in that its weakest molecule gains 1.3 eV less than a lone one in r²SCAN+rVV10. Any one molecule's loss can relieve that, so a fast loss may only thin the layer.", "r²SCAN+rVV10": 0.34, "rev-vdW-DF2": 0.37, "optB88-vdW": 0.35}, {"member": "bare TiN(100)", "note": "C₈H₁₀N* + H₂ → PhNMe₂ + H*. In r²SCAN+rVV10 its products lie 0.67 eV above that top, which can matter more to its rate. Its cell is the wider one.", "r²SCAN+rVV10": 0.6, "rev-vdW-DF2": 0.63, "optB88-vdW": 0.68}]}, {"quantity": "the fastest reaction's barrier from the bound molecule, in eV", "methods_and_checks": ["Each member is the first loss from one small, full layer, of a molecule from its better-held half (or of the nearest pairs, for a disulfide). A molecule's going back as it came is left out of the losses by heat. Which sorts were searched depends on what lies near those molecules, such as a proton of the face's, so a difference between members may be their packings' doing. A lower path, or another reaction altogether, may exist. Plane-wave PAW DFT on slabs in the DFT code. Learned potentials proposed the structures, r²SCAN+rVV10 converged them, and any other method is a single point on those. Energies have no zero-point terms. The fastest of the searched reactions is taken for each member, by transition-state theory at 250 °C and 10 Pa, so its sort can change along the series. No rate can exceed the gas's collisions with a site. A star marks what is bound to the surface, and an amorphous face is one small patch, whose sites may not be typical. A product can fall back until its by-product leaves, or until a further step uses it up, which is assumed to take a second. An H atom that splits off an arriving molecule on a metal is assumed not to return. This method's transition states missed our check against measurements: r²SCAN+rVV10 put 18 of 19, mostly of small molecules on silicon and metals, lower against the gas than experiments do, and was off by 0.38 eV on average (76% of their mean size, or 3.7 decades in a rate at 250 °C), and rev-vdW-DF2 by 0.30 eV (59%). A second check judged r²SCAN+rVV10's mean errors by pass marks that we fixed beforehand. Its measurements are mostly of small molecules, and its desorptions mostly of weakly bound ones, near 200 K. The 55 free-energy barriers to desorption from metals were 22% off, mostly too high, which passes, but is no better than guessing one value for all (rev-vdW-DF2 was 30% off, mostly too low, and misses). Without Au and Ag r²SCAN+rVV10's error is 32%, which would miss. The 31 on bare oxides and graphite were 18% off, which passes (rev-vdW-DF2 was 29% off, and misses). The 20 prefactors of desorption were 1.5 decades off, mostly too high, which only just passes, but is no better than guessing one value for all. The 16 free-energy barriers to a first reaction on metals were 26% off, mostly too low, which misses (rev-vdW-DF2 was 26% off, mostly too low, and misses). The 14 free-energy barriers to a layer's decomposition on metals were 51% off, mostly too high, which misses, and is no better than guessing one value for all (rev-vdW-DF2 was 50% off, and misses). The worst was four times too high, in a perfect layer that left its fragments no free site, and 3 more layers gave no value. The 10 chances that a precursor reacts at a collision were 4.2 decades off, too high in 8, which misses, and is no better than guessing one value for all (rev-vdW-DF2 was 4.0 decades off, too high in 8, and misses). About half of those references are our estimates from the dose that saturates a face, whereas the calculation is for its best site. The 12 chances that H₂ or CH₄ reacts at a collision with a metal were 1.6 decades off, too high in 12, which passes (rev-vdW-DF2 was 1.0 decades off, too high in 10, and passes). The 43 full layers' densities were 27% off, which misses. On metals the outcome was right for 42 of 43 molecules that react on heating, and 18 of 27 that leave whole, which misses. Another 5 of its slowest cases hadn't ended. No rate was checked for a precursor of Mo, Ru or Hf, on a native oxide, or for any precursor on a layer. These are calculated steps on ideal slabs, and no forecast of whether or where a film grows, even where the methods agree. A rule that we built on such steps called 22 of 50 published cases of selective deposition rightly (44%), where always saying “no selectivity” gets 25."], "members": [{"member": "bare Mo(110)", "note": "C₈H₁₀N* + H₂ → PhNMe₂ + H*. In r²SCAN+rVV10 its products lie 1.83 eV above that top, which can matter more to its rate. Its cell is the wider one. The layer is crowded, in that its weakest molecule gains 0.8 eV less than a lone one in r²SCAN+rVV10. Any one molecule's loss can relieve that, so a fast loss may only thin the layer.", "r²SCAN+rVV10": 0.49, "rev-vdW-DF2": 0.58, "optB88-vdW": 0.68}, {"member": "bare Ru(0001)", "note": "C₈H₁₀N* + H₂ → PhNMe₂ + H*. Its saddle is very loose, or another motion's. In r²SCAN+rVV10 its products lie 1.32 eV above that top, which can matter more to its rate. Its cell is the wider one. The layer is crowded, in that its weakest molecule gains 1.3 eV less than a lone one in r²SCAN+rVV10. Any one molecule's loss can relieve that, so a fast loss may only thin the layer.", "r²SCAN+rVV10": 0.47, "rev-vdW-DF2": 0.47, "optB88-vdW": 0.47}, {"member": "bare TiN(100)", "note": "C₈H₁₀N* + H₂ → PhNMe₂ + H*. In r²SCAN+rVV10 its products lie 0.67 eV above that top, which can matter more to its rate. Its cell is the wider one.", "r²SCAN+rVV10": 0.68, "rev-vdW-DF2": 0.71, "optB88-vdW": 0.78}]}, {"quantity": "the fastest reaction's effective free-energy barrier G at 250 °C and 10 Pa, in eV, such that its rate for a site is (kT/h) exp(−G/kT)", "methods_and_checks": ["Each member is the first loss from one small, full layer, of a molecule from its better-held half (or of the nearest pairs, for a disulfide). A molecule's going back as it came is left out of the losses by heat. Which sorts were searched depends on what lies near those molecules, such as a proton of the face's, so a difference between members may be their packings' doing. A lower path, or another reaction altogether, may exist. Plane-wave PAW DFT on slabs in the DFT code. Learned potentials proposed the structures, r²SCAN+rVV10 converged them, and any other method is a single point on those. Energies have no zero-point terms. The fastest of the searched reactions is taken for each member, by transition-state theory at 250 °C and 10 Pa, so its sort can change along the series. No rate can exceed the gas's collisions with a site. A star marks what is bound to the surface, and an amorphous face is one small patch, whose sites may not be typical. A product can fall back until its by-product leaves, or until a further step uses it up, which is assumed to take a second. An H atom that splits off an arriving molecule on a metal is assumed not to return. This method's transition states missed our check against measurements: r²SCAN+rVV10 put 18 of 19, mostly of small molecules on silicon and metals, lower against the gas than experiments do, and was off by 0.38 eV on average (76% of their mean size, or 3.7 decades in a rate at 250 °C), and rev-vdW-DF2 by 0.30 eV (59%). A second check judged r²SCAN+rVV10's mean errors by pass marks that we fixed beforehand. Its measurements are mostly of small molecules, and its desorptions mostly of weakly bound ones, near 200 K. The 55 free-energy barriers to desorption from metals were 22% off, mostly too high, which passes, but is no better than guessing one value for all (rev-vdW-DF2 was 30% off, mostly too low, and misses). Without Au and Ag r²SCAN+rVV10's error is 32%, which would miss. The 31 on bare oxides and graphite were 18% off, which passes (rev-vdW-DF2 was 29% off, and misses). The 20 prefactors of desorption were 1.5 decades off, mostly too high, which only just passes, but is no better than guessing one value for all. The 16 free-energy barriers to a first reaction on metals were 26% off, mostly too low, which misses (rev-vdW-DF2 was 26% off, mostly too low, and misses). The 14 free-energy barriers to a layer's decomposition on metals were 51% off, mostly too high, which misses, and is no better than guessing one value for all (rev-vdW-DF2 was 50% off, and misses). The worst was four times too high, in a perfect layer that left its fragments no free site, and 3 more layers gave no value. The 10 chances that a precursor reacts at a collision were 4.2 decades off, too high in 8, which misses, and is no better than guessing one value for all (rev-vdW-DF2 was 4.0 decades off, too high in 8, and misses). About half of those references are our estimates from the dose that saturates a face, whereas the calculation is for its best site. The 12 chances that H₂ or CH₄ reacts at a collision with a metal were 1.6 decades off, too high in 12, which passes (rev-vdW-DF2 was 1.0 decades off, too high in 10, and passes). The 43 full layers' densities were 27% off, which misses. On metals the outcome was right for 42 of 43 molecules that react on heating, and 18 of 27 that leave whole, which misses. Another 5 of its slowest cases hadn't ended. No rate was checked for a precursor of Mo, Ru or Hf, on a native oxide, or for any precursor on a layer. These are calculated steps on ideal slabs, and no forecast of whether or where a film grows, even where the methods agree. A rule that we built on such steps called 22 of 50 published cases of selective deposition rightly (44%), where always saying “no selectivity” gets 25."], "members": [{"member": "bare Mo(110)", "note": "C₈H₁₀N* + H₂ → PhNMe₂ + H*. In r²SCAN+rVV10 its products lie 1.83 eV above that top, which can matter more to its rate. In r²SCAN+rVV10 that rate is 10^-17.3 s⁻¹. Its cell is the wider one. The layer is crowded, in that its weakest molecule gains 0.8 eV less than a lone one in r²SCAN+rVV10. Any one molecule's loss can relieve that, so a fast loss may only thin the layer.", "r²SCAN+rVV10": 3.15, "rev-vdW-DF2": 2.74, "optB88-vdW": 2.48}, {"member": "bare Ru(0001)", "note": "C₈H₁₀N* + H₂ → PhNMe₂ + H*. Its saddle is very loose, or another motion's. In r²SCAN+rVV10 its products lie 1.32 eV above that top, which can matter more to its rate. In r²SCAN+rVV10 that rate is 10^-7.6 s⁻¹. Its cell is the wider one. The layer is crowded, in that its weakest molecule gains 1.3 eV less than a lone one in r²SCAN+rVV10. Any one molecule's loss can relieve that, so a fast loss may only thin the layer.", "r²SCAN+rVV10": 2.14, "rev-vdW-DF2": 1.9, "optB88-vdW": 1.77}, {"member": "bare TiN(100)", "note": "C₈H₁₀N* + H₂ → PhNMe₂ + H*. In r²SCAN+rVV10 its products lie 0.67 eV above that top, which can matter more to its rate. In r²SCAN+rVV10 that rate is 10^-4.0 s⁻¹. Its cell is the wider one.", "r²SCAN+rVV10": 1.77, "rev-vdW-DF2": 1.78, "optB88-vdW": 1.89}]}]}